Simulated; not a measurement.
{"defect": "interstitial In", "place": "0.7 Å into the amorphous InGaZn₄O₇ from interface 2, amorphous InGaZn₄O₇ over amorphous Al₂O₃", "stack": "amorphous Al₂O₃ on amorphous InGaZn₄O₇", "series": ["interstitial In in a stack of amorphous Al₂O₃ on amorphous InGaZn₄O₇, by its depth at interface 2, amorphous InGaZn₄O₇ over amorphous Al₂O₃"], "model": "The clean cell has 273 atoms and is 11.0 × 11.0 Å in the plane. It repeats 14 Å of amorphous InGaZn₄O₇ and 11 Å of amorphous Al₂O₃, with no vacuum. The periodic stack has 14 Å of amorphous InGaZn₄O₇ and 11 Å of amorphous Al₂O₃, with two abrupt interfaces and no hydrogen. Both glasses were melted and quenched together, with walls to keep their cations from mixing, on the learned potential NEP89, and then annealed on the learned potential PET-MAD, while a restraint kept the layers from polarising along the normal. This one was chosen from 10 that r²SCAN relaxed, by their energies, gaps, built-in fields and odd coordinations. r²SCAN aged it by keeping whichever of 490 local disturbances lowered it, and relaxed its atoms and its period at a fixed area. The disorder of so small a cell leaves a built-in field of about 0.6 V/nm in the amorphous Al₂O₃, in r²SCAN. It is one model of many possible local structures.", "method": "Plane-wave PAW DFT in our DFT code, with waves that fade out about a cutoff of 510 eV and end at 561, the one k-point (¼, ¼, ¼) and 0.01 eV of Gaussian smearing. The meta-GGA r²SCAN and the screened hybrid HSE06 each relaxed all the atoms, at a fixed lattice. The learned potential PET-MAD, which knows no charge, relaxed 72 starts near this site and proposed 20 forms. Rough neutral single points, and then the relaxed states' orbitals, suggested which charges could be stable with the Fermi level between about -0.3 and 4.1 eV on HSE06's scale below. No charge past ±4 was tried, nor past ±2 in a cell that differs from the clean one only by an O atom or an added H. r²SCAN relaxed the likeliest forms, and some that were built by rule, with the charge +3, +2, +1 or 0. In each charge that it held, it also relaxed any new form among the lowest two that another learned potential found from those forms and 32 or more distortions. That search had two rounds, whose starts and forms are counted together, repeats included. The second had more and other distortions, and handed up to twice as many forms to r²SCAN. HSE06 relaxed the lowest of them and further starts, with the charge +3, +2, +1 or 0. Each charge's lowest state was then solved again, in every functional, with a free spin and a search for lower electronic states. A charge counts only if it stays at the defect. Its periodic images are removed by this study's own solution of Komsa and Pasquarello's model, with a Gaussian charge and a fitted dipole between layers of calculated permittivity, lined up at the far atoms. As a check, HSE06 relaxed each state again in a cell of twice the area, without that search. A layer's band edges are calculated apart, in the same functional on a k-mesh, and lined up by the potential at its inner atoms. They are the bulk material's, and lack a thin layer's confinement, though a monolayer's are those of the lone sheet. A crystal's have r²SCAN's shift from spin–orbit coupling, which nothing else has, and a glass's lie in the tails of its bands. No energy has vibrations or temperature.", "known_errors": "Against 10 measured levels of dangling bonds at Si and SiC under SiO₂, HSE06 was 0.58 eV off on average (28% of the gap). That failed our check, as it did no better between like cases than predicting no change. On Si its +1/0 levels were on average 0.31 eV too low (28%), and its 0/−1 levels 0.13 eV too high (12%). On SiC those of a C adatom over a second-layer C, which may not be the measured centre, were 2.01 eV too high (62%). Against 46 measured levels of main-group defects in bulk crystals, placed in the middle of such stacks' channels, HSE06 gave a value for 43, and was 0.13 eV off on average (7% of the gap). That missed our marks, but beat predicting no change between like cases. Against 24 measured levels of transition metals placed likewise, HSE06 was 0.18 eV off on average (13% of the gap). That passed our check. Against 9 measured levels in insulators, which are less surely assigned, HSE06 gave a value for 7, and was 0.54 eV off on average (8% of the insulator's calculated gap), mostly too low. That missed our marks, but beat predicting no change between like cases. Against 36 measured valence offsets at insulators, HSE06 was 0.73 eV off on average (36% of their size), mostly too low. That missed our marks, but beat predicting no change between like cases. HSE06's isotropic hyperfine couplings were a median of 22% from 9 measured ones. That missed our marks, but beat predicting no change between like cases. A 4×4 k-mesh moved r²SCAN's formation energies of seven defects by up to 0.03 eV (about 1%) in a stack on Si that is 12 Å wide, and a Si vacancy's by 0.18 eV (about 5%) in one of 11 Å. The search for forms had one round unless the method says two, and it can miss a lower one, above all in a glass. After one round, a harder search put some charge over 0.1 eV lower in r²SCAN in 18 of 70 random defects, by 0.55 eV on average (19% of those formation energies) and up to 1.3. After two, a third round did so in 8 of 50 others, by 0.47 eV on average (23% of those formation energies) and up to 1.0. A state with fewer than two unpaired electrons had our DFT code's light search for lower electronic states, and its standard one lowered none of 180 such states. In 139 defects, VASP's r²SCAN levels on the same structures differed by 0.02 eV on average (0.8% of the first layer's HSE06 gap).", "notes": ["In HSE06 these atoms have left their sites in the clean stack, by up to 3.3 Å: in charge +3, +2 and +1, Zn39. The energies and levels of such a charge include that rearrangement.", "In charge +2 the atoms ended in different forms in HSE06 and r²SCAN, so part of their difference is one of structure.", "In HSE06's charge +3, +2 and +1 the added atom has pushed one of the stack's own over 2 Å away. The place given is the added atom's, and the trap may lie several Å from it.", "In a cell of twice the area, charge +3 relaxed to other bonds, which is part of its change there.", "A level within about 1 eV of an edge of amorphous InGaZn₄O₇ may be that of a carrier which the glass traps by itself, beside the defect.", "At a level outside the gap of amorphous InGaZn₄O₇, one of the two charges would in time give its carrier to those bands. It stays at the defect here, since this thin cell's gap is wider or its own atoms hold it."], "conventions": "Edges, levels and orbitals count from each functional's own valence edge of amorphous InGaZn₄O₇, where that layer comes nearest to the defect. A formation energy has the Fermi level there, and exchanges atoms with tetragonal In. A solid element has its r²SCAN structure, a dense k-mesh, and no spin unless it's Cr, Mn, Fe, Co or Ni. A hybrid's energy for a metal is a doubtful zero, as the program often warned there of an unstable state, and its search lowered Co and Ni by 0.1 to 0.3 eV an atom. Atoms keep their numbers in the clean stack. The near atoms' places count from the defect's centre, with z across the layers. Each is at its periodic image nearest that, so a bond may cross the cell's edge. An IAO charge is an atom's charge in our DFT code's intrinsic atomic orbitals. A distortion includes any shift of whole layers against each other, which so small a cell can exaggerate.", "band_edges_eV": {"HSE06": {"amorphous InGaZn₄O₇": {"valence": 0.0, "conduction": 2.47}, "amorphous Al₂O₃": {"valence": -0.12, "conduction": 5.32}}, "HISS": {"amorphous InGaZn₄O₇": {"valence": 0.0, "conduction": 3.4}, "amorphous Al₂O₃": {"valence": -0.22, "conduction": 6.29}}, "TASK": {"amorphous InGaZn₄O₇": {"valence": 0.0, "conduction": 2.25}, "amorphous Al₂O₃": {"valence": -0.31, "conduction": 5.81}}, "r²SCAN": {"amorphous InGaZn₄O₇": {"valence": 0.0, "conduction": 1.32}, "amorphous Al₂O₃": {"valence": -0.16, "conduction": 4.21}}}, "lowest held charges as the Fermi level rises through the gap of amorphous InGaZn₄O₇": {"HSE06": ["+3"], "HISS": ["+3"], "TASK": ["+3", "+1"], "r²SCAN": ["+3"]}, "charge_transition_levels": [{"charges": "+3/+2", "eV": {"HSE06": 3.06, "HISS": 3.66, "TASK": 2.32, "r²SCAN": 4.15}, "against amorphous InGaZn₄O₇": {"over the conduction edge": ["HSE06", "HISS", "TASK", "r²SCAN"]}, "in_HSE06": {"both_charges_can_be_the_lowest": false, "mass_weighted_distortion_angstrom_root_u": 7.9, "note": "The two charges differ in their bonds, so the distortion and any relaxation energy include that rebonding, which may have a barrier.", "from the edges of amorphous InGaZn₄O₇, eV": {"over_valence": 3.06, "under_conduction": -0.59}, "from the edges of amorphous Al₂O₃, eV": {"over_valence": 3.19, "under_conduction": 2.25}, "at the fixed atoms of charge +2": {"vertical_level_eV": 1.28, "relaxation_energy_eV": 1.78}, "eV in a cell of twice the area": 3.13}}, {"charges": "+3/+1", "eV": {"HSE06": 2.82, "HISS": 3.4, "TASK": 2.15, "r²SCAN": 1.87}, "against amorphous InGaZn₄O₇": {"over the conduction edge": ["HSE06", "HISS", "r²SCAN"], "in the gap": ["TASK"]}, "in_HSE06": {"both_charges_can_be_the_lowest": true, "mass_weighted_distortion_angstrom_root_u": 10.0, "note": "The two charges differ in their bonds, so the distortion and any relaxation energy include that rebonding, which may have a barrier.", "from the edges of amorphous InGaZn₄O₇, eV": {"over_valence": 2.82, "under_conduction": -0.34}, "from the edges of amorphous Al₂O₃, eV": {"over_valence": 2.94, "under_conduction": 2.5}, "eV in a cell of twice the area": 2.83}}, {"charges": "+2/+1", "eV": {"HSE06": 2.57, "HISS": 3.14, "TASK": 1.98, "r²SCAN": -0.41}, "against amorphous InGaZn₄O₇": {"over the conduction edge": ["HSE06"], "in the gap": ["HISS", "TASK"], "under the valence edge": ["r²SCAN"]}, "in_HSE06": {"both_charges_can_be_the_lowest": false, "note": "The two charges differ in their bonds, so the distortion and any relaxation energy include that rebonding, which may have a barrier.", "from the edges of amorphous InGaZn₄O₇, eV": {"over_valence": 2.57, "under_conduction": -0.09}, "from the edges of amorphous Al₂O₃, eV": {"over_valence": 2.69, "under_conduction": 2.75}, "at the fixed atoms of charge +1": {"vertical_level_eV": 1.46, "relaxation_energy_eV": 1.1}, "eV in a cell of twice the area": 2.52}}], "U = E(q+1) + E(q−1) − 2E(q), in eV, by q": {"+2": {"HSE06": -0.5, "HISS": -0.53, "TASK": -0.34, "r²SCAN": -4.56}}, "charge_states": [{"charge": "+3", "formation_energy_eV": {"HSE06": -6.79, "HISS": -8.51, "r²SCAN": -4.6}, "in_HSE06": {"net_spin_moment_mu_B": 0, "atoms": [{"atom": "In274", "bonds_angstrom": {"O117": 2.097, "O89": 2.124, "O240": 2.16, "O75": 2.197, "O241": 2.285}, "iao_charge": 1.17}, {"atom": "Ga6", "bonds_angstrom": {"O200": 1.806, "O92": 1.814, "O260": 1.893, "O110": 1.902}, "bond_angles_degrees": [92.2, 93.2, 101.3, 103.4, 136.6, 137.3], "iao_charge": 0.97, "iao_charge_in_the_clean_stack": 0.96}, {"atom": "O75", "bonds_angstrom": {"Zn39": 1.967, "Zn66": 1.971, "In274": 2.197, "In17": 2.263}, "bond_angles_degrees": [86.7, 92.4, 97.2, 110.8, 121.1, 139.9], "iao_charge": -1.11, "iao_charge_in_the_clean_stack": -1.09}, {"atom": "In20", "bonds_angstrom": {"O135": 2.151, "O109": 2.158, "O240": 2.196, "O226": 2.198, "O120": 2.261, "O113": 2.493}, "iao_charge": 1.26, "iao_charge_in_the_clean_stack": 1.25}, {"atom": "O139", "bonds_angstrom": {"Zn47": 2.041, "In17": 2.11, "In21": 2.211}, "bond_angles_degrees": [94.1, 108.0, 139.9], "iao_charge": -0.95, "iao_charge_in_the_clean_stack": -0.94}, {"atom": "Zn39", "bonds_angstrom": {"O132": 1.966, "O75": 1.967, "O82": 2.059, "O241": 2.11}, "bond_angles_degrees": [76.9, 86.4, 90.9, 120.8, 124.8, 147.8], "iao_charge": 1.5, "iao_charge_in_the_clean_stack": 1.52}, {"atom": "O89", "bonds_angstrom": {"Zn50": 1.994, "Zn37": 2.029, "Zn47": 2.053, "In274": 2.124}, "bond_angles_degrees": [93.5, 94.9, 112.0, 112.5, 113.7, 124.3], "iao_charge": -1.23, "iao_charge_in_the_clean_stack": -1.41}, {"atom": "O117", "bonds_angstrom": {"Al189": 1.763, "Al184": 1.877, "In274": 2.097, "Zn43": 2.252}, "bond_angles_degrees": [79.7, 98.2, 113.7, 113.9, 117.5, 127.9], "iao_charge": -0.93, "iao_charge_in_the_clean_stack": -1.08}], "new_bonds_angstrom": {"In12–O90": 2.19, "In20–O113": 2.49, "Zn39–O75": 1.97, "Zn39–O82": 2.06, "Zn39–O132": 1.97, "Zn43–O235": 2.27, "Zn47–O139": 2.04, "Zn47–O200": 2.2, "Zn60–O253": 2.14, "O75–In274": 2.2, "O89–In274": 2.12, "O117–In274": 2.1, "O240–In274": 2.16, "O241–In274": 2.29}, "broken_bonds_angstrom": {"Ga6–O75": 3.18, "In20–O139": 2.93, "Zn39–O89": 4.41, "Zn39–O117": 4.86, "Zn39–O240": 3.27, "Zn43–O89": 2.83, "Zn47–O75": 2.99, "Zn60–O80": 2.69, "Zn64–O90": 2.57}, "largest_move_of_a_host_atom_angstrom": {"within 5 Å": 2.95, "beyond": 0.29}, "included_correction_for_periodic_images_eV": 0.56, "near_atoms_angstrom": {"In274": [-0.01, -0.04, 0.01], "O117": [0.9, -1.74, -0.81], "O89": [1.44, -0.29, 1.54], "O240": [-2.06, -0.31, -0.64], "O75": [-0.81, 1.72, 1.06], "O241": [0.8, 1.7, -1.22], "O139": [-1.39, -1.06, 1.88], "Zn39": [-0.92, 2.76, -0.61], "O107": [-0.08, -0.47, -2.97], "In17": [-2.7, 0.51, 1.37], "Zn47": [0.08, -0.29, 3.07], "O217": [2.38, 0.02, -2.08], "Al173": [0.2, 1.31, -3.01], "Zn43": [3.04, -1.07, -0.66], "Al184": [1.32, -1.57, -2.63], "Al189": [0.22, -3.31, -0.38], "O132": [-1.49, 1.92, -2.29], "Zn50": [1.98, -2.18, 1.84], "Zn66": [0.37, 2.95, 2.04], "Zn37": [2.98, 1.0, 1.87], "O109": [-1.39, -3.19, -1.14], "In20": [-3.08, -2.21, -0.22], "In21": [-1.41, -3.02, 2.89], "O226": [-4.41, -0.75, 0.73], "O260": [-3.34, 1.77, 2.85], "O200": [-1.33, 0.53, 4.55], "O120": [-2.65, -3.8, 1.32], "Ga6": [-1.9, 2.16, 4.02], "O82": [-2.19, 4.35, -0.92], "O135": [-3.97, -2.05, -2.17], "O110": [-0.26, 3.11, 3.91], "O113": [-4.83, -3.94, -0.57], "O92": [-2.78, 3.57, 4.74]}}, "change of HSE06's formation energy in a cell of twice the area, eV": -0.05, "higher_forms_without_the_electronic_search": {"r²SCAN": [{"eV_higher": 1.67, "net_spin_moment_mu_B": 0, "new_bonds_angstrom": {"In20–O97": 2.28, "In20–O113": 2.16, "Zn29–O241": 2.15, "Zn39–O75": 2.06, "Zn47–O200": 2.26, "Zn50–O108": 2.24, "O107–In274": 2.3, "O109–In274": 2.09, "O117–In274": 2.23, "O139–In274": 2.34, "Al150–O227": 1.94, "Al173–O217": 2.13, "Al177–O238": 1.97, "O240–In274": 2.01, "O254–In274": 2.3}, "broken_bonds_angstrom": {"Ga11–O108": 3.25, "In12–O108": 3.25, "In13–O131": 2.65, "In16–O97": 3.16, "In20–O109": 3.02, "In20–O240": 4.03, "Zn32–O271": 2.6, "Zn39–O117": 3.2, "Zn64–O90": 2.68, "Al150–O238": 2.68, "Al158–O227": 2.5, "Al173–O201": 3.08, "Al176–O229": 2.53, "Al190–O238": 2.94}}, {"eV_higher": 1.85, "net_spin_moment_mu_B": 0, "new_bonds_angstrom": {"In16–O71": 2.22, "In20–O97": 2.26, "In20–O113": 2.17, "Zn29–O241": 2.18, "Zn39–O75": 2.06, "O107–In274": 2.29, "O109–In274": 2.08, "O117–In274": 2.25, "O139–In274": 2.4, "Al150–O227": 1.93, "Al173–O217": 2.14, "Al177–O238": 1.97, "O240–In274": 2.0, "O254–In274": 2.29}, "broken_bonds_angstrom": {"In12–O108": 2.86, "In16–O97": 3.26, "In20–O109": 2.99, "In20–O240": 4.02, "Zn32–O271": 2.68, "Zn39–O117": 3.13, "Al150–O238": 2.7, "Al158–O227": 2.51, "Al173–O201": 3.08, "Al176–O229": 2.56, "Al190–O238": 2.94}}, {"eV_higher": 2.01, "net_spin_moment_mu_B": 0, "new_bonds_angstrom": {"In20–O113": 2.21, "Zn39–O75": 2.08, "O107–In274": 2.26, "O109–In274": 2.06, "O117–In274": 2.37, "O135–In274": 2.26, "Al169–O266": 1.87, "O240–In274": 2.06, "O254–In274": 2.3}, "broken_bonds_angstrom": {"Ga6–O75": 2.56, "In19–O113": 2.56, "In20–O135": 2.66, "In20–O240": 3.17, "Zn39–O117": 2.42, "Zn64–O90": 2.62, "O109–Al169": 3.36}}]}}, {"charge": "+2", "formation_energy_eV": {"HSE06": -3.72, "HISS": -4.84}, "in_HSE06": {"net_spin_moment_mu_B": 1, "atoms": [{"atom": "In274", "bonds_angstrom": {"O240": 2.113, "O117": 2.116, "O89": 2.146, "O241": 2.165, "O75": 2.207}, "iao_charge": 1.15}, {"atom": "Zn39", "bonds_angstrom": {"O132": 1.95, "O82": 2.124, "O241": 2.261, "O84": 2.282, "Zn29": 2.569}, "iao_charge": 1.2, "iao_charge_in_the_clean_stack": 1.52}, {"atom": "Ga6", "bonds_angstrom": {"O200": 1.811, "O92": 1.827, "O260": 1.905, "O110": 1.905}, "bond_angles_degrees": [90.7, 92.4, 101.8, 103.9, 133.0, 141.4], "iao_charge": 0.97, "iao_charge_in_the_clean_stack": 0.96}, {"atom": "O75", "bonds_angstrom": {"Zn66": 1.97, "Zn47": 2.098, "In17": 2.203, "In274": 2.207}, "bond_angles_degrees": [87.1, 88.8, 100.2, 106.0, 120.0, 141.4], "iao_charge": -1.09, "iao_charge_in_the_clean_stack": -1.09}, {"atom": "Zn26", "bonds_angstrom": {"O267": 1.888, "O141": 1.895, "O226": 1.95}, "bond_angles_degrees": [113.1, 118.6, 128.1], "iao_charge": 1.49, "iao_charge_in_the_clean_stack": 1.51}, {"atom": "O84", "bonds_angstrom": {"Ga1": 1.818, "Al177": 1.874, "In17": 2.169, "Zn39": 2.282}, "bond_angles_degrees": [87.8, 92.8, 101.3, 110.6, 123.7, 130.2], "iao_charge": -0.9, "iao_charge_in_the_clean_stack": -0.9}, {"atom": "O89", "bonds_angstrom": {"Zn50": 1.98, "Zn37": 2.046, "Zn47": 2.089, "In274": 2.146}, "bond_angles_degrees": [89.0, 97.8, 104.4, 115.0, 118.2, 122.4], "iao_charge": -1.25, "iao_charge_in_the_clean_stack": -1.41}, {"atom": "O117", "bonds_angstrom": {"Al189": 1.771, "Al184": 1.873, "In274": 2.116, "Zn43": 2.12}, "bond_angles_degrees": [84.0, 92.7, 113.9, 115.2, 118.5, 126.7], "iao_charge": -0.94, "iao_charge_in_the_clean_stack": -1.08}], "new_bonds_angstrom": {"Zn29–Zn39": 2.57, "Zn39–O82": 2.12, "Zn39–O84": 2.28, "Zn39–O132": 1.95, "Zn47–O200": 2.26, "O75–In274": 2.21, "O89–In274": 2.15, "O117–In274": 2.12, "O240–In274": 2.11, "O241–In274": 2.16}, "broken_bonds_angstrom": {"Ga6–O75": 2.76, "Zn26–O84": 2.99, "Zn39–O89": 4.71, "Zn39–O117": 5.06, "Zn39–O240": 3.37, "Zn64–O90": 2.58}, "largest_move_of_a_host_atom_angstrom": {"within 5 Å": 3.16, "beyond": 0.32}, "hirshfeld_spins": {"Zn39": 0.27, "Zn29": 0.18, "O124": 0.09, "O241": 0.08}, "hyperfine_couplings_MHz": [{"atom": "Zn39", "isotope": "Zn-67", "isotropic": 628.2, "principal_values": [618.7, 619.6, 646.3]}, {"atom": "Zn29", "isotope": "Zn-67", "isotropic": 265.2, "principal_values": [254.2, 257.1, 284.2]}, {"atom": "O124", "isotope": "O-17", "isotropic": -173.0, "principal_values": [-198.5, -160.3, -160.1]}, {"atom": "O241", "isotope": "O-17", "isotropic": -85.6, "principal_values": [-111.6, -72.8, -72.5]}], "localised_orbitals": [{"eV": 1.8, "spin": "up", "filling": 1.0, "share_on_the_near_atoms": 0.41, "largest_shares": {"Zn39": 0.26, "Zn29": 0.17, "O124": 0.1, "O241": 0.09}}], "included_correction_for_periodic_images_eV": 0.22, "near_atoms_angstrom": {"In274": [-0.02, -0.03, 0.0], "O117": [0.88, -1.76, -0.82], "O240": [-2.0, -0.25, -0.69], "O241": [0.78, 1.58, -1.2], "O89": [1.5, -0.38, 1.48], "O75": [-0.69, 1.31, 1.62], "O139": [-1.74, -1.3, 1.69], "Zn47": [0.06, -0.12, 2.97], "O107": [-0.05, -0.48, -3.01], "Zn43": [2.84, -1.03, -0.47], "In17": [-2.74, 0.55, 1.34], "O217": [2.43, -0.01, -2.06], "Zn39": [-0.96, 2.96, -0.77], "Al173": [0.22, 1.29, -3.02], "Al184": [1.35, -1.58, -2.63], "Al189": [0.24, -3.34, -0.36], "O132": [-1.42, 1.98, -2.39], "Al177": [-2.8, 0.95, -1.77], "Zn50": [1.98, -2.25, 1.9], "Zn66": [0.29, 2.98, 2.0], "O84": [-2.98, 2.02, -0.24], "Zn37": [2.94, 1.01, 1.92], "O141": [3.67, 0.88, 0.03], "O226": [-4.47, -0.65, 0.68], "Zn29": [1.09, 4.47, -0.49], "O260": [-3.39, 1.78, 2.84], "O200": [-1.36, 0.59, 4.58], "Ga6": [-1.9, 2.2, 3.95], "O110": [-0.27, 3.18, 3.94], "O267": [-4.65, 0.97, -2.07], "O82": [-2.34, 4.55, -1.0], "Ga1": [-3.82, 3.63, -0.22], "Zn26": [5.46, 0.5, -0.48], "O92": [-2.82, 3.58, 4.69]}}, "change of HSE06's formation energy in a cell of twice the area, eV": 0.02, "higher_forms_without_the_electronic_search": {"HSE06": [{"eV_higher": 1.76, "net_spin_moment_mu_B": 1, "new_bonds_angstrom": {"In16–O71": 2.24, "In20–O97": 2.15, "In20–O113": 2.32, "In20–In274": 2.76, "O109–In274": 2.04, "O135–In274": 2.1, "O240–In274": 2.04, "O254–In274": 2.2}, "broken_bonds_angstrom": {"In16–O97": 3.15, "In20–O109": 3.4, "In20–O135": 3.05, "In20–O240": 3.53, "Zn32–O271": 2.67, "Zn43–O89": 2.68, "Zn60–O80": 2.7}}]}}, {"charge": "+1", "formation_energy_eV": {"HSE06": -1.16, "HISS": -1.71, "r²SCAN": -0.86}, "in_HSE06": {"net_spin_moment_mu_B": 0, "atoms": [{"atom": "In274", "bonds_angstrom": {"O240": 2.109, "O117": 2.122, "O241": 2.13, "O89": 2.159, "O75": 2.221}, "iao_charge": 1.15}, {"atom": "Ga6", "bonds_angstrom": {"O200": 1.813, "O92": 1.837, "O110": 1.892, "O260": 1.902}, "bond_angles_degrees": [90.2, 93.0, 103.0, 104.6, 128.6, 141.6], "iao_charge": 0.96, "iao_charge_in_the_clean_stack": 0.96}, {"atom": "O75", "bonds_angstrom": {"Zn66": 1.987, "Zn47": 2.051, "In17": 2.194, "In274": 2.221}, "bond_angles_degrees": [88.7, 89.3, 103.0, 111.5, 115.1, 137.4], "iao_charge": -1.08, "iao_charge_in_the_clean_stack": -1.09}, {"atom": "Zn39", "bonds_angstrom": {"O132": 1.946, "O82": 2.256, "O241": 2.289, "Zn29": 2.334}, "bond_angles_degrees": [74.6, 84.8, 93.5, 102.2, 140.2, 167.2], "iao_charge": 0.88, "iao_charge_in_the_clean_stack": 1.52}, {"atom": "O89", "bonds_angstrom": {"Zn50": 1.982, "Zn37": 2.039, "Zn47": 2.087, "In274": 2.159}, "bond_angles_degrees": [89.5, 96.8, 105.8, 115.6, 117.2, 122.3], "iao_charge": -1.25, "iao_charge_in_the_clean_stack": -1.41}, {"atom": "O117", "bonds_angstrom": {"Al189": 1.775, "Al184": 1.871, "In274": 2.122, "Zn43": 2.158}, "bond_angles_degrees": [83.7, 93.0, 114.2, 115.4, 118.3, 126.4], "iao_charge": -0.94, "iao_charge_in_the_clean_stack": -1.08}, {"atom": "O240", "bonds_angstrom": {"Al177": 1.798, "In274": 2.109, "In20": 2.232, "In17": 2.295}, "bond_angles_degrees": [84.7, 89.5, 99.6, 114.5, 120.9, 124.4], "iao_charge": -0.85, "iao_charge_in_the_clean_stack": -0.97}], "new_bonds_angstrom": {"Zn29–Zn39": 2.33, "Zn39–O82": 2.26, "Zn39–O132": 1.95, "O75–In274": 2.22, "O89–In274": 2.16, "O117–In274": 2.12, "O240–In274": 2.11, "O241–In274": 2.13}, "broken_bonds_angstrom": {"Ga6–O75": 2.71, "Zn39–O89": 4.76, "Zn39–O117": 5.11, "Zn39–O240": 3.54}, "largest_move_of_a_host_atom_angstrom": {"within 5 Å": 3.25, "beyond": 0.41}, "localised_orbitals": [{"eV": 1.9, "spin": "both", "filling": 1.0, "share_on_the_near_atoms": 0.42, "largest_shares": {"Zn39": 0.27, "Zn29": 0.16, "O124": 0.11, "O241": 0.08}}], "included_correction_for_periodic_images_eV": 0.05, "near_atoms_angstrom": {"In274": [0.0, 0.0, 0.0], "O240": [-1.99, -0.23, -0.67], "O117": [0.9, -1.74, -0.81], "O241": [0.84, 1.49, -1.27], "O89": [1.53, -0.33, 1.49], "O75": [-0.7, 1.28, 1.68], "O139": [-1.78, -1.33, 1.69], "Zn47": [0.1, -0.08, 2.99], "O107": [-0.02, -0.51, -3.03], "Zn43": [2.9, -1.01, -0.46], "In17": [-2.74, 0.52, 1.37], "O217": [2.5, -0.06, -2.07], "Al173": [0.22, 1.27, -3.02], "Zn39": [-0.77, 3.08, -0.91], "Al189": [0.26, -3.32, -0.32], "Al184": [1.38, -1.59, -2.61], "O132": [-1.47, 1.97, -2.34], "Al177": [-2.84, 0.93, -1.75], "Zn50": [1.99, -2.21, 1.91], "Zn66": [0.19, 3.04, 1.82], "In20": [-2.94, -2.16, -0.08], "Zn37": [2.99, 1.04, 1.88], "Zn29": [1.04, 4.49], "O260": [-3.37, 1.77, 2.86], "Ga6": [-1.87, 2.22, 3.93], "O200": [-1.36, 0.65, 4.69], "O110": [-0.26, 3.21, 3.88], "O82": [-2.49, 4.53, -1.01], "O92": [-2.81, 3.61, 4.69]}}, "change of HSE06's formation energy in a cell of twice the area, eV": -0.03, "higher_forms_without_the_electronic_search": {"r²SCAN": [{"eV_higher": 0.37, "net_spin_moment_mu_B": 0, "new_bonds_angstrom": {"In20–O113": 2.35, "Zn29–O241": 2.18, "Zn39–O132": 1.98, "Zn39–In274": 2.63, "O89–In274": 2.25, "O117–In274": 2.13, "O139–In274": 2.34, "O240–In274": 2.21}, "broken_bonds_angstrom": {"In20–O139": 2.74, "Zn26–O84": 2.83, "Zn39–O89": 4.09, "Zn39–O117": 4.43, "Zn39–O240": 3.15}}, {"eV_higher": 1.62, "net_spin_moment_mu_B": 0, "new_bonds_angstrom": {"In20–O113": 2.13, "In20–In274": 2.64, "Zn29–O241": 2.16, "Zn39–O75": 2.07, "O109–In274": 2.28, "O117–In274": 2.13, "O139–In274": 2.2, "O240–In274": 2.07}, "broken_bonds_angstrom": {"In20–O109": 3.12, "In20–O120": 2.64, "In20–O139": 3.29, "In20–O240": 3.42, "Zn39–O117": 3.32}}, {"eV_higher": 1.79, "net_spin_moment_mu_B": 0, "new_bonds_angstrom": {"In20–O97": 2.13, "In20–In274": 2.58, "O109–In274": 2.07, "O135–In274": 2.1, "O240–In274": 2.12, "O254–In274": 2.27}, "broken_bonds_angstrom": {"In16–O97": 3.04, "In20–O109": 3.54, "In20–O135": 3.39, "In20–O240": 3.43, "Zn32–O271": 2.47, "Zn43–O89": 2.77, "Al173–O201": 2.41}}, {"eV_higher": 1.83, "net_spin_moment_mu_B": 0, "new_bonds_angstrom": {"In20–O95": 2.16, "In20–O113": 2.31, "In20–In274": 2.61, "O109–In274": 2.08, "O120–In274": 2.27, "O139–In274": 2.15, "O240–In274": 2.28}, "broken_bonds_angstrom": {"In20–O109": 3.95, "In20–O120": 3.68, "In20–O139": 4.01, "In20–O240": 3.44, "In21–O67": 2.85, "Zn50–O95": 3.06}}]}}], "charges_tried_and_not_held": {"HSE06": {"0": "an electron lay in the stack's own empty states, wholly or in part"}, "r²SCAN": {"0": "an electron lay in the stack's own empty states, wholly or in part"}}, "agreement_of_the_functionals": {"formation_energies_of_one_sign": "3 of 3"}, "run_times": ["r²SCAN relaxation in our DFT code, 20 runs (273 to 274 atoms): 41 to 1,332 s each on 16 vCPUs (AMD EPYC, AMD EPYC 9755, Intel Xeon, Intel Xeon 6975P-C).", "search of the defect's forms with the learned potential PET-MAD, 2 runs (274 atoms): 497 to 578 s each on 16 vCPUs (AMD EPYC).", "r²SCAN single point with a search for lower states in our DFT code (273 atoms): 156 s on 16 vCPUs (AMD EPYC).", "r²SCAN rough single points on the proposed forms in our DFT code, 3 runs (274 atoms): 119 to 208 s each on 16 vCPUs (AMD EPYC 9755, Intel Xeon).", "relaxations with a learned potential, and not DFT, 6 runs (274 atoms): 5 to 22 s each on one shared H100.", "r²SCAN single point with a search for lower states in our DFT code, 3 runs (274 atoms): 13 to 20 s each on one H100.", "r²SCAN relaxation in our DFT code, 7 runs (273 to 274 atoms): 17 to 42 s each on one H100.", "HSE06 relaxation in our DFT code (273 atoms): 400 s on 16 vCPUs (AMD EPYC).", "HSE06 single point with a search for lower states in our DFT code (273 atoms): 607 s on 32 vCPUs (AMD EPYC).", "HSE06 relaxation in our DFT code, 8 runs (274 to 547 atoms): 17 to 109 s each on one H100.", "HSE06 single point with a search for lower states in our DFT code, 5 runs (274 atoms): 40 to 49 s each on one H100.", "HISS single point with a search for lower states in our DFT code, 3 runs (274 atoms): 53 to 82 s each on one H100.", "HISS single point with a search for lower states in our DFT code (273 atoms): 625 s on 32 vCPUs (AMD EPYC).", "TASK single point with a search for lower states in our DFT code, 3 runs (274 atoms): 13 to 20 s each on one H100.", "TASK single point with a search for lower states in our DFT code (273 atoms): 135 s on 16 vCPUs (AMD EPYC).", "HSE06 relaxation in our DFT code (546 atoms): 30 s on one H200."]}